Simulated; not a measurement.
{"formula": "Bi6Cu3S10I", "space_group": "Pnma", "property": "relaxed structure and ground state", "method": {"name": "r²SCAN+D4", "program": "dft", "in_general": "The crystal is relaxed with density functional theory in a plane-wave PAW code, using r²SCAN+D4, with spin. That is r²SCAN, a meta-GGA functional, with the D4 correction for dispersion forces. DFT starts from a learned potential's guess (PET-MAD or PET-OMat) where that lies near the starting structure, and from the starting structure too where the guess goes far. A few collinear magnetic orders are tried wherever a moment survives, and the relaxation keeps the starting symmetry unless such an order lowers it. All this is at 0 K, for perfectly ordered crystals, without zero-point energy, spin–orbit coupling or a Hubbard U. D4 adds an attraction between pairs of atoms, whose strength goes by their elements, their numbers of neighbours and their estimated charges, and a term for triples. For many elements the pairs' strength can change abruptly with the number of neighbours, which put steps of up to 40 meV per atom in the energies of their measured crystals as we scaled the cells. Such steps turned up with Be, Na, Mg, K, Ca, Cr, Mn, Fe, Co, Ni, Rb, Sr, Tc, Ru, Pd, In, Sn, Cs, Ba, Eu, Re, Os, Tl and Pb, though seldom with some of them. Smaller ones, of up to about 7 meV per atom, also turned up with some of the other elements, most often Mo and W.", "caveats": ["Spin–orbit coupling, which is left out, may narrow or close this gap. In our tests on 266 insulators with bismuth, pooled over methods from PBE and r²SCAN to hybrids and G₀W₀, it took 0.45 eV off the gap in the median, and up to 1.7."]}, "structure": {"cell": {"a": 17.481, "b": 3.982, "c": 27.293}, "sites": [["Bi", "4c", 0.0122, 0.25, 0.148], ["Bi", "4c", 0.1332, 0.25, 0.7407], ["Bi", "4c", 0.2445, 0.25, 0.3448], ["Bi", "4c", 0.338, 0.25, 0.0744], ["Bi", "4c", 0.4004, 0.25, 0.5064], ["Bi", "4c", 0.4543, 0.25, 0.9369], ["Cu", "4c", 0.055, 0.25, 0.3123], ["Cu", "4c", 0.3176, 0.25, 0.6146], ["Cu", "4c", 0.339, 0.25, 0.7507], ["S", "4c", 0.0305, 0.25, 0.9467], ["S", "4c", 0.0825, 0.25, 0.5122], ["S", "4c", 0.1353, 0.25, 0.0778], ["S", "4c", 0.1443, 0.25, 0.8368], ["S", "4c", 0.1949, 0.25, 0.6353], ["S", "4c", 0.2407, 0.25, 0.249], ["S", "4c", 0.3774, 0.25, 0.8309], ["S", "4c", 0.4002, 0.25, 0.6792], ["S", "4c", 0.4729, 0.25, 0.2515], ["S", "4c", 0.4771, 0.25, 0.1159], ["I", "4c", 0.2512, 0.25, 0.9544]], "relaxed_in": "r²SCAN+D4", "starting_structure": "a measured one from the Crystallography Open Database", "before_relaxation": {"space_group": "Pnma", "cell": {"a": 17.476, "b": 4.008, "c": 27.391}, "sites": [["Bi", "4c", 0.0088, 0.25, 0.1457], ["Bi", "4c", 0.136, 0.25, 0.7421], ["Bi", "4c", 0.2433, 0.25, 0.345], ["Bi", "4c", 0.336, 0.25, 0.0738], ["Bi", "4c", 0.3998, 0.25, 0.5067], ["Bi", "4c", 0.4566, 0.25, 0.9375], ["Cu", "4c", 0.0509, 0.25, 0.3115], ["Cu", "4c", 0.3174, 0.25, 0.6191], ["Cu", "4c", 0.3503, 0.25, 0.7523], ["S", "4c", 0.0297, 0.25, 0.9464], ["S", "4c", 0.0836, 0.25, 0.5116], ["S", "4c", 0.1372, 0.25, 0.0764], ["S", "4c", 0.1425, 0.25, 0.8371], ["S", "4c", 0.1929, 0.25, 0.635], ["S", "4c", 0.24, 0.25, 0.2498], ["S", "4c", 0.3757, 0.25, 0.834], ["S", "4c", 0.4068, 0.25, 0.679], ["S", "4c", 0.4705, 0.25, 0.2522], ["S", "4c", 0.4746, 0.25, 0.1147], ["I", "4c", 0.2506, 0.25, 0.9546]]}}, "values": {"volume_Å3_per_atom": 23.75, "density_g_per_cm3": 6.61, "formation_energy_eV_per_atom": -0.402, "band_gap_eV": 0.8, "least_direct_gap_eV": 0.8, "magnetic_order": "none"}, "measured": ["Measured at an unlisted temperature: a = 17.476 Å, b = 4.008 Å and c = 27.391 Å (Liang et al., Journal of Solid State Chemistry, 2015; COD 1561613). The relaxed volume is 1.0% smaller. In the measured cell, the relaxed fractional coordinates put every atom within 0.21 Å of its measured place."], "notes_on_the_results": {"notes": ["Relaxed Bi₆Cu₃S₁₀I: space group Pnma, 80 atoms in the primitive cell, 23.75 Å³ per atom, 6.61 g/cm³", "Neighbours: Bi1 has 8 S (4 at 2.65 to 2.88 and 4 at 3.35 to 3.41 Å). Bi2 has 6 S at 2.63 to 3.07 Å [BiS₆ octahedron, uneven bonds, angles 79 to 110°]. Bi3 has 5 S (1 at 2.62, 2 at 2.79 and 2 at 2.94 Å), 3 Cu (1 at 3.43 and 2 at 3.56 Å) and 2 I at 3.59 Å. Bi4 has 5 S (2 at 2.66, 1 at 2.68 and 2 at 2.96 Å), 2 Cu at 3.55 Å and 1 I at 3.61 Å [1 more S at 3.55 Å]. Bi5 has 5 S (1 at 2.61, 2 at 2.84 and 2 at 2.86 Å), 1 Cu at 3.29 Å and 2 I at 3.60 Å. Bi6 has 6 S at 2.64 to 3.19 Å and 1 I at 3.58 Å. Cu1 and Cu3 have 4 S at 2.22 to 2.43 Å [CuS₄, with angles of 96 to 134°]. Cu2 has 4 S (1 at 2.22, 1 at 2.28 and 2 at 2.38 Å) and 1 Bi at 3.29 Å [CuS₄, with angles of 96, 114, 115 and 116°]. S1 and S4 have 5 Bi (3 at 2.61 to 2.84 and 2 at 3.35 to 3.41 Å). S2 has 5 Bi (1 at 2.64, 2 at 2.93 and 2 at 2.96 Å). S3 has 2 Cu at 2.38 Å (114° apart) and 3 Bi (2 at 2.86 and 1 at 2.88 Å). S5 has 1 Cu at 2.22 Å and 3 Bi (2 at 2.66 and 1 at 3.07 Å). S6 has 2 Cu at 2.43 Å and 3 Bi (1 at 2.62 and 2 at 2.98 Å). S7 has 3 Cu (1 at 2.29 and 2 at 2.37 Å) and 3 Bi (2 at 2.94 and 1 at 3.19 Å). S8 has 2 Cu at 2.22 and 2.28 Å (112° apart) and 2 Bi at 2.65 Å. S9 and S10 have 1 Cu at 2.26 to 2.39 Å and 3 Bi at 2.68 to 2.83 Å. I has 6 Bi at 3.58 to 3.61 Å. The shortest Cu–Cu distance is 3.20 Å and Bi–Bi 3.98 Å.", "Formation energy: −0.402 eV per atom, from rhombohedral Bi (space group R-3m), fcc Cu (space group Fm-3m), orthorhombic S₈ (space group Fddd) and solid I₂ (space group Cmce).", "Magnetism: no moments survive from a start with parallel spins.", "Band gap (r²SCAN+D4): 0.80 eV, direct, at Γ. Spin–orbit coupling, which is left out, may narrow or close this gap. In our tests on 266 insulators with bismuth, pooled over methods from PBE and r²SCAN to hybrids and G₀W₀, it took 0.45 eV off the gap in the median, and up to 1.7."]}, "run_times": {"this_calculation": ["The learned potential PET-MAD, first guess at the structure, which DFT may not use (80 atoms): 14 s on 4 vCPUs (AMD EPYC).", "r²SCAN+D4 single point, 2 runs (80 atoms): 63 s (8 k-points, spin-polarised) and 1.7 min (48 k-points) on 16 vCPUs (AMD EPYC).", "r²SCAN+D4 relaxation, 2 runs (80 atoms): 68 s (24 k-points, 2 steps) and 2.6 min (12 k-points, 9 steps) on 16 vCPUs.", "r²SCAN+D4 single point with band energies, 2 runs (80 atoms, 14 k-points): 53 s (bands at 4 k-points) and 2.2 min (bands at 36 k-points) on 16 vCPUs (AMD EPYC).", "Together these used 2.6 vCPU-hours."]}}